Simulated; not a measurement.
{"formula": "GdRhTe", "space_group": "F-43m", "property": "band gap", "method": {"name": "HSE06, without phonons or spin–orbit coupling", "program": "dft", "known_error": "In our tests on 13 compounds of Ru, Rh or Os without moments, to which it gave under 2.3 eV, HSE06's gap was always wider than the measured one, by 0.35 eV on average."}, "notes": ["The least direct gap is taken within one spin.", "Spin–orbit coupling, which is left out, may change this gap.", "The remaining notes are on the crystal's structure and ground state.", "r²SCAN can choose the wrong magnetic order, or give one to a crystal that really has none."], "caution": "Some of these results are doubtful; see the notes after them.", "structure": {"cell": {"a": 6.544}, "sites": [["Gd", "4a", 0, 0, 0], ["Rh", "4c", 0.25, 0.25, 0.25], ["Te", "4b", 0.5, 0.5, 0.5]], "relaxed_in": "r²SCAN", "starting_structure": "a calculated one from the Open Quantum Materials Database"}, "values": {"band_gap_eV": 0.79, "gap_type": "between opposite spins", "valence_top_at": "Γ", "conduction_bottom_at": "Γ", "least_direct_gap_eV": 0.98, "least_direct_gap_at": "Γ", "band_gap_with_spin_orbit_eV": null}, "ground_state": {"method": "r²SCAN", "program": "dft", "energy_above_hull_meV_per_atom": 0, "band_gap_eV": 0.43, "band_gap_with_spin_orbit_eV": 0.37, "magnetic_order": "ferromagnetic"}, "notes_on_the_results": {"notes": ["The valence top is in the minority spin, and the conduction bottom in the other.", "HSE06 can hold up moments and open a false gap in a compound of a 4d or 5d metal that is really a metal, as many ruthenates and molybdates are.", "HSE06 with spin–orbit coupling isn't set up here for magnets. The change that the coupling makes in r²SCAN would leave a gap of 0.73 eV, but what it does to this partly filled shell there needn't hold in HSE06."]}, "run_times": {"this_property": ["HSE06 single point (3 atoms, 5×5×5 k-mesh, spin-polarised): 12 s on 16 vCPUs (AMD EPYC).", "PBEsol+U single point, 2 runs (3 atoms, 4×4×4 k-mesh, spin-polarised): 5 s each on 4 vCPUs (Intel Xeon).", "PBEsol+U search for the lowest filling of the orbitals (3 atoms, 4×4×4 k-mesh, spin-polarised, light settings): 4 s on 4 vCPUs (Intel Xeon Platinum 8259CL).", "HSE06 single point (3 atoms, 5×5×5 k-mesh, spin-polarised): 21 s on 16 vCPUs (AMD EPYC).", "Together these used 9.7 vCPU-minutes."]}}